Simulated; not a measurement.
{"formula": "RuPtGa2", "space_group": "P4/mmm", "property": "optical response and colour of a metal", "method": {"name": "r²SCAN", "program": "dft", "known_error": "In our tests on 21 metals, its reflectance near 633 nm missed the measured one by 4 percentage points in the median, but by 19 to 28 in copper, TiN and AuAl₂, and in an earlier test by 38 in VN."}, "notes": ["The spectrum is that of independent particles, without local fields or spin–orbit coupling. The free electrons' damping isn't calculated, but taken as 0.1 eV. The transitions between bands are smeared by 0.1 eV, and their lifetimes, which would smooth peaks and dips, are left out.", "A reflectance is a flat surface's at normal incidence, and the colour is that of its mirror reflection in daylight. They and ε are means over polarisations. The film is free-standing and has that mean ε, and the sunlight is AM1.5G. The sphere is far smaller than the wavelength, and a value for a range is a mean over photon energy.", "The lowest plasmon is taken as the first energy at which ε₁ rises through zero with an ε₂ under 2, or under 5 if that zero is sharp. The strongest peak of energy loss can lie far higher. Over 8 eV ε₁ often grazes zero, so the plasmon can be many eV wide, and another zero could have counted. Its energy hasn't been tested against measurement."], "caution": "The crystal's structure or ground state is in some doubt; see the notes after the results.", "structure": {"cell": {"a": 4.199, "c": 3.176}, "sites": [["Ru", "1a", 0, 0, 0], ["Pt", "1c", 0.5, 0.5, 0], ["Ga", "2e", 0, 0.5, 0.5]], "relaxed_in": "r²SCAN", "starting_structure": "a calculated one from the Alexandria database"}, "values": {"unscreened_plasma_energy_of_free_electrons_eV": 4.95, "least_unscreened_plasma_energy_over_polarisations_eV": 4.84, "polarisation_of_plasmon_and_onset": "none, as they are those of the mean ε", "lowest_plasmon_eV": 20.1, "interband_onset_eV": null, "reflectance_percent": {"450 nm": 45, "550 nm": 51, "633 nm": 50, "650 nm": 50}, "permittivity_at_633_nm": {"ε1": 7.0, "ε2": 20}, "interband_ε2": {"0.5 eV": 18, "0.75 eV": 18, "1 eV": 21, "1.25 eV": 20, "1.5 eV": 17, "2 eV": 20, "3 eV": 15, "5 eV": 9.1}, "colour_CIELAB": {"L*": 76, "a*": -1, "b*": 4, "C*": 4}, "sunlight_absorbed_by_an_opaque_piece_percent": 47, "daylight_through_a_10_nm_film_percent": 23, "width_of_hyperbolic_range_eV": 0.0, "absorption_of_a_small_sphere_in_water_um2_per_um3": {"400 to 700 nm": 13, "700 to 1350 nm": 6.2}, "mean_interband_ε2_from_800_to_2500_nm": 19}, "ground_state": {"method": "r²SCAN", "program": "dft", "energy_above_hull_meV_per_atom": 29, "magnetic_order": "none"}, "notes_on_the_results": {"notes": ["The free electrons' plasma energy is 4.95 eV (4.8 across c and 5.2 along c). The mean ε₁ first rises through zero at 1.03 eV, but with an ε₂ of 24 that is too damped to count as a plasmon. The lowest zero that is sharp, or has little loss, is the plasmon at 20.10 eV.", "Up to 8 eV, the mean ε₂ of the transitions between bands has local peaks of 23 at 1.1 eV, 21 at 2.1 eV and 11 at 6.6 eV. It is already over 1 at 0.3 eV, the lowest energy that is looked at, so no onset is given. A clear window, in which it stays under 1 just above the plasmon, is looked for only where the plasmon lies under 5 eV.", "At 633 nm, depending on the polarisation, it reflects 47% across c and 55% along c, a contrast of 8 points.", "The absorption of a small sphere of it in water has no strong, clear peak between 0.5 and 5 eV, but rises to 46 μm² per μm³ by 5 eV. The sphere's plasmon needs ε₁ near −3.5 and a small ε₂.", "From 3.53 eV to 4.53 eV, ε₁ is negative for one polarisation and positive for another, and that is the widest of several such stretches. But to count as hyperbolic it has to be larger in size than ε₂ in both, and no such range is 0.05 eV wide. Within that stretch it comes nearest at 3.96 eV, where ε is 2.4 + 11i across c and −1.7 + 11i along c.", "The remaining notes are on the crystal's structure and ground state.", "Learned potentials relaxed some other structures of this formula and put them higher, and DFT didn't calculate them, so one may still be lower."]}, "run_times": {"this_property": ["r²SCAN single point with independent-particle optics (4 atoms, 1,008 k-points, 29 empty bands, k·p interpolation between the k-points): 10 min on 4 vCPUs (AMD EPYC)."]}}